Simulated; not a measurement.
{"material": "amorphous SiO₂/largely crystalline HfO₂ with an oxide layer of 75% Pm and 25% Pb", "family": "dipole layers between amorphous silica and largely crystalline hafnia", "design": {"dopant": "Pm", "codopant": "Pb", "share": 25}, "added_cations_1e14_per_cm2": {"Pb": 1.81, "Pm": 5.44}, "method": "Learned potentials made this structure. NEP89 quenched the two films, and PET-MAD relaxed them, and then, with every mass set to 25 u, melted the middle of the stack at 5000 K, held it at 3200 K for 4.5 ps, cooled it to 1400 K in 9 ps and then to 100 K, and relaxed it. r²SCAN in our DFT code at 500 eV (PAW, Γ point, dipole correction) then relaxed it for up to 12 steps, towards 0.12 eV/Å. Atoms tagged 0 stayed where the potentials put them, and those tagged 2 moved as one body. The undoped stacks' and crystalline oxides' values were calculated beforehand in our DFT code, with the same PAW files. A threshold shift is the vacuum step of a blank, which is the same stack with a layer of HfO₂, less this stack's. The learned potential is poor for open 4f shells, so it melted La in place of Pm, and only the DFT relaxation tells the two apart. There Pm is trivalent, with its 4f electrons held in the core, so their levels are left out of the gap.", "check_against_measurements": "This method missed its check: for six elements, differences between mean shifts were 0.32 V off, where 0.25 was allowed and predicting no change gives 0.44. That supports a large change's direction, and not its size. The other quantities are unchecked. No measured shift was compared for Pb. No measured shift was compared for Pm.", "limits": "There is no silicon channel, gate metal or fixed charge, and the layer was put at the interface by hand. The potentials have no explicit long-range electrostatics. PET-MAD's energies favour large dipoles more than r²SCAN's do, so it probably exaggerates differences between layers. The slab's free faces can set its gap. The melt's height is fixed by an assumed volume for each oxide, which the added thickness mostly repeats.", "note": "This is one small glass. Its step scatters from glass to glass by 0.6 to 1.2 V, depending on the layer, so only the mean of many is a prediction. A state's shares are as our DFT code divides it among the atoms, and another division would give other shares.", "caution": "Some of these results are doubtful; see the notes after them.", "zero_of_the_shifts": "The blank only adds HfO₂ to HfO₂, which should shift nothing, yet its vacuum step lies 0.26 ± 0.05 V from that of the stack with no layer, for an unknown cause. So the zero of these shifts is unsure by about that much, and those from the blank were mostly more negative than the measured ones.", "threshold_shift_of_all_cells_V": {"mean": -0.621, "standard_error": 0.069, "cells": 128, "mean_from_the_stack_with_no_layer": -0.356}, "r2SCAN": {"vacuum_step_hafnia_less_silica_eV": -2.385, "slab_gap_eV": 3.146, "highest_filled_state_shares": {"O": 0.79, "Si": 0.01, "Hf": 0.01, "Pm": 0.01, "Pb": 0.17}, "lowest_empty_state_shares": {"O": 0.39, "Si": 0.0, "Hf": 0.61, "Pm": 0.0, "Pb": 0.0}, "threshold_shift_V": 1.002, "largest_force_left_eV_per_angstrom": 1.136, "dopants": {"Pb": {"effective_coordination_number": 5.45, "oxygen_bond_angstrom": 2.571, "share_of_its_oxygens_on_Si": 0.83, "share_of_its_oxygens_on_Hf": 0.25}, "Pm": {"effective_coordination_number": 4.79, "oxygen_bond_angstrom": 2.35, "share_of_its_oxygens_on_Si": 0.58, "share_of_its_oxygens_on_Hf": 0.42}}, "Si_O_Si_bridges": 38, "oxygens_on_one_Si": 20, "O_O_bonds": 0}, "structure_from_the_learned_potentials": {"cell_angstrom": [10.5, 10.5, 30.0], "elements": "O O O O O O O O Si O Si O O O Si O Si O O Si O Si O O Si Si Si O O O Si O O O Si O Si O O O Si O O O O O O O O Si Si Si Si O Si O O O O Si O O Si O Si O Si O O O Si Si Hf O O Hf Hf O O O O Hf O O O O O Hf O Hf O O O O Hf O O Hf O Hf O Hf O O O O O O Hf O O O O Hf Hf Hf O Hf O O Hf O O O Hf O Hf O O O Hf Hf O O Hf O Hf O O O Hf O Hf O Pm Pm O Pb O Pm O O Pb O Pm O O Pm O Pm O O O", "tags": "0010101011011011001010000001111001010101011010001010001011110011101010112121222212122121111211212112121222112222121121221121221221221121111212111111111111111111111", "positions_angstrom": [[5.346, 7.885, 5.781], [6.791, 5.822, 6.182], [8.849, 10.156, 10.239], [0.037, 2.566, 6.997], [8.251, 1.678, 11.89], [3.437, 4.273, 8.416], [7.032, 4.831, 13.043], [1.665, 0.792, 6.029], [2.941, 9.131, 13.911], [6.37, 0.331, 10.606], [1.586, 2.216, 6.791], [7.464, 5.226, 10.336], [1.616, 8.201, 13.681], [2.336, 8.826, 7.527], [7.36, 10.071, 9.563], [1.747, 3.64, 10.142], [7.77, 0.373, 6.63], [4.191, 5.452, 6.158], [10.398, 0.182, 12.278], [1.474, 7.513, 8.004], [5.706, 2.109, 12.319], [8.383, 5.905, 6.451], [7.542, 0.557, 8.225], [5.347, 9.317, 7.978], [9.937, 8.491, 6.241], [5.214, 8.133, 9.092], [2.143, 9.734, 6.166], [0.145, 9.361, 18.577], [9.98, 5.716, 14.272], [4.192, 8.152, 10.296], [9.481, 0.841, 11.166], [5.153, 6.782, 8.177], [8.458, 3.424, 8.317], [3.56, 3.341, 12.884], [2.932, 2.97, 9.231], [4.141, 8.702, 12.853], [5.375, 6.476, 6.58], [10.012, 4.724, 16.673], [8.534, 5.994, 8.076], [3.263, 6.367, 12.059], [9.028, 3.075, 6.819], [6.854, 10.474, 13.326], [9.914, 4.675, 10.069], [8.937, 9.77, 6.331], [6.202, 7.705, 16.895], [9.098, 7.178, 5.704], [3.725, 9.862, 5.725], [1.899, 6.135, 7.224], [10.258, 1.979, 10.312], [8.52, 4.809, 9.187], [0.086, 5.993, 15.732], [2.922, 4.879, 6.985], [5.168, 9.394, 6.349], [10.449, 7.977, 7.696], [2.806, 5.703, 16.95], [0.84, 8.941, 5.462], [6.797, 8.516, 9.591], [3.877, 4.55, 16.465], [0.361, 3.763, 12.351], [0.272, 3.438, 10.779], [6.382, 10.398, 5.916], [2.355, 1.893, 8.178], [4.362, 7.498, 11.79], [3.956, 2.346, 10.308], [6.793, 0.939, 12.048], [8.192, 1.866, 6.122], [4.55, 3.054, 11.668], [2.261, 3.598, 6.193], [1.498, 7.189, 9.603], [8.988, 4.465, 5.967], [6.703, 6.234, 17.356], [6.456, 5.32, 11.606], [3.95, 2.427, 24.113], [1.49, 0.468, 20.831], [2.66, 4.18, 24.483], [4.533, 8.907, 17.2], [1.284, 4.179, 23.013], [0.162, 9.43, 22.716], [7.942, 5.923, 22.522], [7.936, 9.424, 22.522], [1.928, 5.312, 18.296], [3.946, 9.427, 24.113], [6.921, 5.296, 16.036], [5.415, 5.928, 22.715], [5.1, 7.678, 24.534], [8.052, 6.552, 18.27], [2.688, 9.428, 22.53], [5.091, 5.594, 20.282], [1.241, 7.956, 20.894], [10.422, 3.993, 18.51], [7.255, 2.144, 15.623], [7.906, 7.676, 24.474], [6.821, 2.123, 18.65], [3.616, 6.932, 20.132], [1.283, 7.68, 23.015], [8.872, 8.169, 20.204], [2.655, 0.678, 24.484], [3.321, 9.699, 20.111], [5.128, 9.16, 19.43], [3.952, 5.927, 24.111], [8.96, 3.972, 19.935], [6.535, 4.179, 23.008], [1.439, 2.654, 18.769], [10.347, 7.68, 24.538], [5.102, 4.178, 24.535], [2.658, 7.68, 24.486], [6.578, 0.683, 20.958], [0.165, 1.36, 15.179], [9.195, 9.427, 24.105], [2.692, 5.931, 22.529], [0.164, 2.43, 22.717], [5.411, 9.43, 22.718], [3.942, 3.936, 20.014], [9.196, 2.429, 24.106], [7.776, 1.027, 17.171], [10.339, 9.594, 20.51], [5.098, 0.679, 24.537], [2.549, 2.521, 20.437], [7.905, 0.68, 24.47], [10.345, 0.679, 24.534], [9.096, 8.446, 17.754], [5.668, 0.204, 16.906], [7.908, 4.181, 24.483], [7.677, 9.77, 18.502], [6.528, 0.68, 23.005], [7.938, 2.437, 22.522], [6.968, 9.329, 20.258], [0.167, 5.931, 22.722], [10.349, 4.177, 24.536], [3.824, 1.119, 19.792], [1.281, 0.679, 23.012], [9.196, 5.927, 24.108], [1.371, 4.214, 20.93], [10.302, 5.958, 19.565], [6.53, 7.679, 23.004], [6.562, 7.288, 20.823], [1.792, 6.091, 20.216], [2.872, 1.823, 16.388], [3.777, 9.133, 15.343], [2.69, 2.426, 22.531], [8.394, 6.004, 20.315], [5.412, 2.43, 22.717], [7.908, 2.233, 20.309], [6.702, 4.396, 20.904], [8.514, 3.88, 14.537], [1.146, 6.388, 11.684], [3.581, 7.085, 17.126], [5.29, 0.859, 14.694], [5.86, 6.835, 11.862], [4.584, 2.548, 17.726], [1.712, 5.783, 15.727], [9.425, 2.179, 17.895], [5.061, 5.636, 14.703], [9.173, 0.687, 20.474], [1.951, 2.393, 14.184], [2.834, 9.59, 18.256], [5.759, 5.481, 18.449], [10.302, 9.776, 14.251], [10.125, 7.438, 16.325], [1.01, 0.811, 17.307], [5.216, 4.416, 11.13], [9.028, 9.984, 16.42], [2.386, 0.151, 13.789]]}, "structure_after_r2SCAN": {"cell_angstrom": [10.5, 10.5, 30.0], "elements": "O O O O O O O O Si O Si O O O Si O Si O O Si O Si O O Si Si Si O O O Si O O O Si O Si O O O Si O O O O O O O O Si Si Si Si O Si O O O O Si O O Si O Si O Si O O O Si Si Hf O O Hf Hf O O O O Hf O O O O O Hf O Hf O O O O Hf O O Hf O Hf O Hf O O O O O O Hf O O O O Hf Hf Hf O Hf O O Hf O O O Hf O Hf O O O Hf Hf O O Hf O Hf O O O Hf O Hf O Pm Pm O Pb O Pm O O Pb O Pm O O Pm O Pm O O O", "tags": "0010101011011011001010000001111001010101011010001010001011110011101010112121222212122121111211212112121222112222121121221121221221221121111212111111111111111111111", "positions_angstrom": [[5.346, 7.885, 5.781], [6.791, 5.822, 6.182], [8.835, 10.13, 10.248], [0.037, 2.566, 6.997], [8.194, 1.89, 11.494], [3.437, 4.273, 8.416], [6.842, 4.746, 12.824], [1.665, 0.792, 6.029], [2.573, 9.128, 13.47], [6.309, 0.322, 10.501], [1.586, 2.216, 6.791], [7.338, 5.144, 10.203], [1.162, 8.398, 13.1], [2.336, 8.826, 7.527], [7.349, 10.043, 9.525], [1.743, 3.672, 10.104], [7.77, 0.373, 6.63], [4.191, 5.452, 6.158], [10.342, 0.546, 12.235], [1.474, 7.513, 8.004], [5.677, 1.988, 12.28], [8.383, 5.905, 6.451], [7.542, 0.557, 8.225], [5.347, 9.317, 7.978], [9.937, 8.491, 6.241], [5.214, 8.133, 9.092], [2.143, 9.734, 6.166], [-0.53, 9.533, 17.971], [9.723, 5.97, 13.603], [4.1, 8.129, 10.219], [9.475, 0.972, 10.97], [5.153, 6.782, 8.177], [8.458, 3.424, 8.317], [3.505, 3.152, 12.912], [2.932, 2.97, 9.231], [3.986, 8.365, 12.86], [5.375, 6.476, 6.58], [9.618, 5.005, 16.081], [8.534, 5.994, 8.076], [3.016, 6.193, 11.928], [9.028, 3.075, 6.819], [7.279, 10.443, 13.027], [9.888, 4.721, 10.108], [8.937, 9.77, 6.331], [5.764, 7.865, 16.472], [9.098, 7.178, 5.704], [3.725, 9.862, 5.725], [1.899, 6.135, 7.224], [10.269, 2.004, 9.997], [8.52, 4.809, 9.187], [-0.286, 6.237, 15.1], [2.922, 4.879, 6.985], [5.168, 9.394, 6.349], [10.449, 7.977, 7.696], [2.33, 5.769, 16.522], [0.84, 8.941, 5.462], [6.797, 8.487, 9.599], [3.28, 4.513, 16.103], [0.314, 3.527, 12.259], [0.262, 3.409, 10.665], [6.382, 10.398, 5.916], [2.355, 1.893, 8.178], [4.128, 7.319, 11.628], [3.85, 2.193, 10.306], [6.889, 0.98, 11.861], [8.192, 1.866, 6.122], [4.474, 2.882, 11.641], [2.261, 3.598, 6.193], [1.441, 7.21, 9.595], [8.988, 4.465, 5.967], [6.194, 6.347, 16.86], [6.292, 5.217, 11.419], [3.374, 2.497, 23.58], [0.944, 0.538, 20.305], [2.085, 4.25, 23.95], [3.995, 8.918, 16.814], [0.708, 4.248, 22.48], [-0.414, 9.499, 22.183], [7.366, 5.992, 21.989], [7.361, 9.494, 21.989], [1.341, 5.401, 17.79], [3.371, 9.497, 23.58], [6.471, 5.354, 15.641], [4.839, 5.998, 22.182], [4.525, 7.747, 24.001], [7.576, 6.657, 17.746], [2.112, 9.497, 21.997], [4.536, 5.654, 19.77], [0.689, 8.076, 20.348], [9.889, 4.051, 17.874], [6.64, 2.23, 15.151], [7.33, 7.746, 23.941], [6.323, 2.217, 18.12], [3.06, 6.964, 19.662], [0.708, 7.75, 22.482], [8.328, 8.241, 19.76], [2.08, 0.747, 23.951], [2.723, 9.755, 19.66], [4.541, 9.24, 18.982], [3.376, 5.997, 23.578], [8.399, 4.024, 19.276], [5.96, 4.248, 22.475], [0.892, 2.716, 18.214], [9.771, 7.75, 24.005], [4.527, 4.247, 24.002], [2.082, 7.75, 23.953], [5.992, 0.76, 20.434], [0.043, 0.655, 14.856], [8.619, 9.497, 23.572], [2.116, 6.001, 21.996], [-0.411, 2.499, 22.184], [4.835, 9.499, 22.185], [3.433, 3.961, 19.445], [8.621, 2.498, 23.573], [7.237, 1.117, 16.641], [9.748, 9.698, 19.916], [4.522, 0.748, 24.004], [2.013, 2.623, 19.875], [7.329, 0.75, 23.938], [9.769, 0.748, 24.002], [8.455, 8.551, 17.125], [5.109, 0.282, 16.485], [7.332, 4.25, 23.95], [7.166, 9.895, 18.059], [5.952, 0.749, 22.472], [7.363, 2.506, 21.989], [6.407, 9.403, 19.757], [-0.408, 6.0, 22.189], [9.774, 4.246, 24.004], [3.2, 1.185, 19.121], [0.706, 0.748, 22.48], [8.621, 5.996, 23.575], [0.832, 4.284, 20.406], [9.749, 6.043, 19.086], [5.955, 7.749, 22.472], [5.995, 7.353, 20.304], [1.211, 6.175, 19.696], [2.522, 1.73, 15.774], [3.024, 9.18, 15.09], [2.114, 2.495, 21.998], [7.862, 6.079, 19.748], [4.836, 2.499, 22.184], [7.287, 2.372, 19.827], [6.152, 4.398, 20.395], [7.978, 4.032, 14.528], [0.855, 6.418, 11.589], [3.2, 7.068, 16.831], [4.958, 0.379, 14.142], [5.639, 6.699, 11.617], [4.109, 2.485, 17.197], [1.342, 6.083, 15.234], [8.96, 2.376, 17.018], [4.272, 5.183, 14.038], [8.628, 0.85, 19.935], [1.458, 1.898, 13.534], [2.208, 9.534, 17.838], [5.294, 5.626, 17.999], [9.402, 9.59, 13.793], [9.623, 7.664, 15.671], [0.784, 0.782, 16.89], [5.047, 4.263, 11.038], [8.144, 9.957, 15.765], [2.706, 0.177, 12.936]]}, "notes_on_the_results": {"known_limit": "Where our DFT code holds a lanthanide's 4f shell in the core, it uses pslibrary's PAW files with an added f projector. That projector was set by agreement with VASP, so a repeat in VASP isn't wholly independent. "}, "run_times": ["melt and quench of 2 cells with the learned potential PET-MAD, 64 runs (163 atoms): 2,333 to 4,987 s each on 4 vCPUs (AMD EPYC, Intel Xeon).", "r²SCAN relaxation in our DFT code, 128 runs (163 atoms): 156 to 1,598 s each on 16 vCPUs (AMD EPYC, Intel Xeon).", "HSE06 single point in our DFT code, 4 runs (163 atoms): 1,265 to 1,348 s each on 16 vCPUs (AMD EPYC, Intel Xeon)."]}